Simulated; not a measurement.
{"property": "hyperfine couplings of a paramagnetic defect, as ESR and ENDOR would see them", "host": "anatase TiO₂", "formula": "TiO2", "defect": "Cr on a site of Ti", "symbol": "Cr_Ti", "charge": 0, "spin_S": "1", "method": "Every coupling is calculated by DFT, and not measured, in the plane-wave PAW program VASP 6.6.1 (a patched build), with the tensors as in Szász, Hornos, Marsman and Gali (Phys. Rev. B 88, 075202). Each is under its method's name: the screened hybrid HSE06; DD-PBE0, an unscreened hybrid with a share of 1/ε∞ = 0.166 of exact exchange (with ε∞ from r²SCAN in our DFT code); the meta-GGA r²SCAN; or the GGA PBEsol. With less exact exchange a trapped carrier tends to spread further. The cell has 162 sites, on r²SCAN's lattice from our DFT code, with the Γ point alone, a cutoff of 400 eV and the PAW files Cr_pv, O and Ti_sv. The starting structure and the spin came from an earlier search over sites, shapes and spins, in r²SCAN and HSE06 in our DFT code. HSE06 relaxed it at that spin, aiming at forces under 0.05 eV/Å. Each method was then made self-consistent at that one structure and spin, from HSE06's orbitals. The contact term includes VASP's perturbative term for the core's polarisation at Cr, O and Ti, which VASP finds with a GGA's potential in every method. No zero-field splitting is given, since this method can't give one for spins on heavier atoms or on separate anions. The calculation is scalar-relativistic, with no spin–orbit coupling, and so has no g shift and no orbital term. It has no vibrations either. Nuclear spins, moments and abundances are from EasySpin's table, after Stone (IAEA INDC(NDS)-0658 and 0650).", "lab_check": "For transition-metal guests' own nuclei, the method missed its check against 28 measured couplings: HSE06's median error in a coupling's size was 39%, with 8 within 30%. DD-PBE0's was 39%, r²SCAN's 51% and PBEsol's 48%. Even the 16 d³ and d⁵ ions of V to Fe, which have little orbital moment, were all too small in size in HSE06, by 30 to 57%. The 5 d⁷ and d⁸ ions of Co, Ni and Cu, whose orbital term is left out, were all too large, by 15 to 216%. For nuclei other than transition-metal guests' own, the method passed its check against 73 measured couplings of 45 centres: HSE06's median error in a coupling's size was 7%, with 65 within 30%. DD-PBE0's was 7%, r²SCAN's 10% and PBEsol's 19%. HSE06's median error in 16 measured quadrupole couplings' sizes was 8%, and 58 of 71 centres had the point group of their source's model. Signs weren't checked, and many of the measured values were read from abstracts or from others' tables. Another 8 measured centres have no finished calculation.", "known_error": "In tests in HSE06 on a few centres, the largest coupling of the atom with the most spin changed by up to 7% in a cell twice as large (5 centres, in SiC, AlN, Si₃N₄ and HfO₂), by up to 3% with a higher cutoff and finer grids (9 centres), and by under 1% when relaxed further (10). In the first two of those tests, weaker couplings changed by up to 11% and 6%. All of those were at the Γ point. For five more centres in smaller cells of InGaZnO₄, In₂O₃ and ZnO, three of them at a mean-value point, the higher cutoff and finer grids changed none by over 4%. In narrower gaps the spin reaches further, and the errors are larger: for Se⁺ in Si, in PBEsol, 512 sites on a mesh changed the nearest Si's coupling by about 20%, and a weaker one by over a factor of two. Each PAW file was tested on a few small radicals or free ions, against all-electron X2C in PySCF in the same functional, with the coupling's operator by our own code. Each isotope below has VASP's error in a for the worst test with s-like spin, and for the worst with pure p or d spin, whose a comes from polarisation alone, where there was such a test. Those errors are percentages of the all-electron HSE06 value, and a positive one lies on the side away from zero. With p or d spin, much of r²SCAN's and PBEsol's difference from HSE06 in a is this error in the core's treatment, so b and the atoms' spins compare the functionals more fairly. The field gradients weren't tested in that way. Quadrupole couplings of B, Zn, Ga, Ge and In may be somewhat off. Searching 47 defects again, with three times the random moves, found a state that was over 0.1 eV lower at 5 of their 154 stable charges (3%), all in oxides.", "definitions": "Couplings are for H = S·A·I, with the state's whole spin S, and include the sign of the isotope's magnetic moment. The isotropic part a is the contact term. The axial part b is half of the dipolar principal value of largest size, so an axial tensor has a + 2b along its axis and a − b across it. At g = 2, 28.0 MHz splits a line by 1 mT. Vzz is the electric field gradient's principal value of largest size, and η is |Vxx − Vyy|/|Vzz|. In the methods other than HSE06, b and Vzz are from the principal values whose axes lie nearest to HSE06's. An atom's spin is the net spin, in electrons, of all the space that is nearer to it than to any other atom, so a vacancy's is shared among its neighbours. The parts by angular momentum are those within its PAW sphere, which misses much of a diffuse orbital and can take in some of a neighbour's. Places are in Å from the defect's middle. They and the axes are in the Cartesian frame of the primitive cell below. A small v is a vacancy.", "notes": ["For Cr in r²SCAN we replaced the core term by that atom's d spin times the ratio of the two in the other methods. ", "Spin lies in the d shell of Cr. Except in high-spin d⁵ and octahedral d³, the missing orbital term can change its couplings by up to a factor of three, or even their sign."], "structure_in_HSE06": {"in_words": "One Cr lies on a 6-fold site of Ti, with 6 O at 1.77 to 2.06 Å.", "atoms_as_element_x_y_z_spin": ["Cr 0.00 0.00 0.00 2.00", "O 0.00 0.00 -1.77 -0.10", "O 1.83 0.00 0.48 0.00", "O -1.83 0.00 0.48 0.00", "O 0.00 1.93 -0.32 0.03", "O 0.00 -1.93 -0.32 0.03", "O 0.00 0.00 2.06 0.01"]}, "spin_on_all_atoms_by_element": {"HSE06": {"Cr": 2.0, "O": -0.06, "Ti": 0.05}, "DD-PBE0": {"Cr": 1.96, "O": -0.03, "Ti": 0.07}, "r²SCAN": {"Cr": 1.94, "O": -0.04, "Ti": 0.09}, "PBEsol": {"Cr": 1.83, "O": 0.02, "Ti": 0.15}}, "isotopes": {"⁵³Cr": {"I": "3/2", "γ/2π_MHz/T": -2.411, "Q_barn": -0.15, "natural_abundance_percent": 9.501, "tests_on_radicals": {"with pure d spin": {"all_electron_a_in_HSE06_MHz": 62.9, "VASP's_error_percent": {"HSE06": 1, "r²SCAN": 27, "PBEsol": 7}}}}, "¹⁷O": {"I": "5/2", "γ/2π_MHz/T": -5.774, "Q_barn": -0.0256, "natural_abundance_percent": 0.038, "tests_on_radicals": {"with s-like spin": {"all_electron_a_in_HSE06_MHz": -275, "VASP's_error_percent": {"HSE06": 3, "r²SCAN": 15, "PBEsol": 6}}, "with pure p spin": {"all_electron_a_in_HSE06_MHz": -58.8, "VASP's_error_percent": {"HSE06": 5, "r²SCAN": 69, "PBEsol": 19}}, "VASP's_error_in_b_in_HSE06_percent": 2}}, "⁴⁷Ti": {"I": "5/2", "γ/2π_MHz/T": -2.404, "Q_barn": 0.302, "natural_abundance_percent": 7.44, "tests_on_radicals": {"with pure d spin": {"all_electron_a_in_HSE06_MHz": 54.8, "VASP's_error_percent": {"HSE06": 21, "r²SCAN": -7}}, "with s-like spin": {"all_electron_a_in_HSE06_MHz": -40.1, "VASP's_error_percent": {"HSE06": -18, "r²SCAN": 28, "PBEsol": -20}}, "VASP's_error_in_b_in_HSE06_percent": 6}}}, "about_the_shells": "No symmetry was imposed on the runs. The approximate point group has those of the crystal's operations that keep the nearby atoms within 0.07 Å (0.2 Å in a flexible network, if its bonds match), and the main spins and their couplings within 15%, in HSE06 or on a mesh if one was run. Spins and tensors are averaged over it, since the supercell and its k-point often have less symmetry than the defect. Where they split like nuclei by more than that, the group found is too low. A shell is the nuclei of one element that lie about as far from the defect's middle and whose principal values match within about 5% of the largest, by symmetry or by chance. Its values are their mean, and its place, neighbours and axis are those of one of them. Only the defect's own atoms, those with the most spin and the most strongly coupled are given, and none that lies nearly as close to the defect's image in the next cell. The values are for one frozen structure, whose spin can be gathered on fewer atoms than ESR finds. A real centre that hops or tunnels between like distortions shows their average, and one on another of the host's sites may differ.", "approximate_point_group": "C2v", "shells": [{"nucleus": "⁵³Cr", "count": 1, "role": "the defect's own and the one with the most spin in HSE06", "place_Å": "0.00 0.00 0.00", "neighbours": "6 O at 1.77 to 2.06 Å", "spin_on_each_atom": {"HSE06": 2.003, "DD-PBE0": 1.96, "r²SCAN": 1.943, "PBEsol": 1.829}, "spin_in_its_sphere_in_HSE06": {"s": 0.017, "p": 0.021, "d": 1.989}, "isotropic_a_MHz": {"HSE06": 30.0, "DD-PBE0": 29.2, "r²SCAN": 25.0, "PBEsol": 26.9}, "core's_part_of_a_in_HSE06_MHz": 57.6, "axial_b_MHz": {"HSE06": -13.2, "DD-PBE0": -13.0, "r²SCAN": -12.0, "PBEsol": -12.0}, "principal_values_in_HSE06_MHz": [43.4, 43.0, 3.55], "axis_of_b_in_HSE06": "0.00 1.00 0.00", "quadrupole_coupling_eQVzz/h_MHz": {"HSE06": 26.9, "DD-PBE0": 25.3, "r²SCAN": 23.3, "PBEsol": 20.8}, "η_in_HSE06": 0.19}, {"nucleus": "¹⁷O", "count": 1, "place_Å": "0.00 0.00 -1.77", "from_the_nearest_atom_with_the_most_spin_Å": 1.77, "neighbours": "1 Cr at 1.77 Å and 2 Ti at 2.04 Å", "spin_on_each_atom": {"HSE06": -0.096, "DD-PBE0": -0.084, "r²SCAN": -0.086, "PBEsol": -0.06}, "spin_in_its_sphere_in_HSE06": {"s": -0.003, "p": -0.095}, "isotropic_a_MHz": {"HSE06": 6.53, "DD-PBE0": 5.01, "r²SCAN": 6.36, "PBEsol": 3.33}, "core's_part_of_a_in_HSE06_MHz": -7.7, "axial_b_MHz": {"HSE06": 7.41, "DD-PBE0": 6.94, "r²SCAN": 7.03, "PBEsol": 5.66}, "principal_values_in_HSE06_MHz": [21.4, -6.66, 4.89], "axis_of_b_in_HSE06": "1.00 0.00 0.00", "quadrupole_coupling_eQVzz/h_MHz": {"HSE06": 1.33, "DD-PBE0": 1.33, "r²SCAN": 1.41, "PBEsol": 1.31}, "η_in_HSE06": 0.17}, {"nucleus": "¹⁷O", "count": 2, "place_Å": "-1.83 0.00 0.48", "from_the_nearest_atom_with_the_most_spin_Å": 1.89, "neighbours": "1 Cr at 1.89 Å and 2 Ti at 1.95 to 1.99 Å", "spin_on_each_atom": {"HSE06": -0.005, "DD-PBE0": -0.001, "r²SCAN": -0.005, "PBEsol": 0.003}, "spin_in_its_sphere_in_HSE06": {"s": -0.001, "p": -0.016}, "isotropic_a_MHz": {"HSE06": 4.48, "DD-PBE0": 3.83, "r²SCAN": 2.96, "PBEsol": 3.46}, "core's_part_of_a_in_HSE06_MHz": -1.06, "axial_b_MHz": {"HSE06": -3.32, "DD-PBE0": -3.19, "r²SCAN": -3.09, "PBEsol": -2.73}, "principal_values_in_HSE06_MHz": [10.1, 5.54, -2.16], "axis_of_b_in_HSE06": "0.00 1.00 0.00", "quadrupole_coupling_eQVzz/h_MHz": {"HSE06": -3.41, "DD-PBE0": -3.27, "r²SCAN": -3.11, "PBEsol": -2.91}, "η_in_HSE06": 0.61}, {"nucleus": "¹⁷O", "count": 2, "place_Å": "0.00 -1.93 -0.32", "from_the_nearest_atom_with_the_most_spin_Å": 1.95, "neighbours": "2 Ti at 1.90 to 1.96 Å and 1 Cr at 1.95 Å", "spin_on_each_atom": {"HSE06": 0.025, "DD-PBE0": 0.028, "r²SCAN": 0.032, "PBEsol": 0.031}, "spin_in_its_sphere_in_HSE06": {"s": -0.001, "p": 0.009}, "isotropic_a_MHz": {"HSE06": 2.33, "DD-PBE0": 2.09, "r²SCAN": -0.82, "PBEsol": 2.43}, "core's_part_of_a_in_HSE06_MHz": 0.95, "axial_b_MHz": {"HSE06": 1.69, "DD-PBE0": 1.63, "r²SCAN": 1.21, "PBEsol": 1.62}, "principal_values_in_HSE06_MHz": [5.71, 0.95, 0.34], "axis_of_b_in_HSE06": "0.00 0.85 0.52", "quadrupole_coupling_eQVzz/h_MHz": {"HSE06": -2.56, "DD-PBE0": -2.47, "r²SCAN": -2.33, "PBEsol": -2.27}, "η_in_HSE06": 0.38}, {"nucleus": "⁴⁷Ti", "count": 2, "place_Å": "0.00 -1.98 -2.28", "from_the_nearest_atom_with_the_most_spin_Å": 3.02, "neighbours": "6 O at 1.86 to 2.04 Å", "spin_on_each_atom": {"HSE06": 0.009, "DD-PBE0": 0.011, "r²SCAN": 0.013, "PBEsol": 0.016}, "spin_in_its_sphere_in_HSE06": {"s": 0.002, "p": 0.002, "d": 0.008}, "isotropic_a_MHz": {"HSE06": -3.09, "DD-PBE0": -3.19, "r²SCAN": -3.75, "PBEsol": -3.5}, "core's_part_of_a_in_HSE06_MHz": 0.22, "axial_b_MHz": {"HSE06": -0.32, "DD-PBE0": -0.32, "r²SCAN": -0.31, "PBEsol": -0.35}, "principal_values_in_HSE06_MHz": [-3.72, -2.89, -2.65], "axis_of_b_in_HSE06": "0.00 0.70 0.72", "quadrupole_coupling_eQVzz/h_MHz": {"HSE06": 10.2, "DD-PBE0": 10.2, "r²SCAN": 10.3, "PBEsol": 10.3}, "η_in_HSE06": 0.0}, {"nucleus": "¹⁷O", "count": 1, "place_Å": "0.00 0.00 2.06", "from_the_nearest_atom_with_the_most_spin_Å": 2.06, "neighbours": "2 Ti at 1.88 to 1.89 Å and 1 Cr at 2.06 Å", "spin_on_each_atom": {"HSE06": 0.006, "DD-PBE0": 0.008, "r²SCAN": 0.008, "PBEsol": 0.013}, "spin_in_its_sphere_in_HSE06": {"p": -0.002}, "isotropic_a_MHz": {"HSE06": 0.37, "DD-PBE0": 0.26, "r²SCAN": -0.83, "PBEsol": 0.52}, "core's_part_of_a_in_HSE06_MHz": -0.05, "axial_b_MHz": {"HSE06": -1.91, "DD-PBE0": -1.88, "r²SCAN": -1.82, "PBEsol": -1.8}, "principal_values_in_HSE06_MHz": [-3.45, 3.41, 1.16], "axis_of_b_in_HSE06": "0.00 1.00 0.00", "quadrupole_coupling_eQVzz/h_MHz": {"HSE06": 1.95, "DD-PBE0": 1.76, "r²SCAN": 1.58, "PBEsol": 1.29}, "η_in_HSE06": 0.04}, {"nucleus": "⁴⁷Ti", "count": 2, "place_Å": "-3.74 0.00 0.09", "from_the_nearest_atom_with_the_most_spin_Å": 3.75, "neighbours": "6 O at 1.94 to 1.98 Å", "spin_on_each_atom": {"HSE06": 0.002, "DD-PBE0": 0.004, "r²SCAN": 0.006, "PBEsol": 0.013}, "spin_in_its_sphere_in_HSE06": {"p": -0.001, "d": 0.002}, "isotropic_a_MHz": {"HSE06": 0.74, "DD-PBE0": 0.73, "r²SCAN": 0.86, "PBEsol": 0.78}, "core's_part_of_a_in_HSE06_MHz": 0.06, "axial_b_MHz": {"HSE06": -0.07, "DD-PBE0": -0.08, "r²SCAN": -0.1, "PBEsol": -0.12}, "principal_values_in_HSE06_MHz": [0.88, 0.75, 0.6], "quadrupole_coupling_eQVzz/h_MHz": {"HSE06": 8.97, "DD-PBE0": 9.1, "r²SCAN": 9.21, "PBEsol": 9.46}, "η_in_HSE06": 0.06}, {"nucleus": "¹⁷O", "count": 4, "place_Å": "-1.88 1.88 -2.71", "from_the_nearest_atom_with_the_most_spin_Å": 3.8, "neighbours": "3 Ti at 1.93 to 1.98 Å", "spin_on_each_atom": {"HSE06": -0.003, "DD-PBE0": -0.003, "r²SCAN": -0.004, "PBEsol": -0.003}, "spin_in_its_sphere_in_HSE06": {"p": -0.002}, "isotropic_a_MHz": {"HSE06": 0.33, "DD-PBE0": 0.31, "r²SCAN": 0.46, "PBEsol": 0.27}, "core's_part_of_a_in_HSE06_MHz": -0.2, "axial_b_MHz": {"HSE06": 0.2, "DD-PBE0": 0.21, "r²SCAN": 0.27, "PBEsol": 0.25}, "principal_values_in_HSE06_MHz": [0.73, 0.27, -0.02], "axis_of_b_in_HSE06": "-0.12 0.99 0.02", "quadrupole_coupling_eQVzz/h_MHz": {"HSE06": -1.28, "DD-PBE0": -1.17, "r²SCAN": -1.01, "PBEsol": -0.89}, "η_in_HSE06": 0.58}], "agreement_between_methods": {"about": "Each is against HSE06. The overlap is 1 − Σ|s − s′|/Σ(|s| + |s′|) over all atoms, and is 1 where their spins are the same. The counts and the mean are over the shells above that have a principal value of 5 MHz or more in HSE06, and the mean is of the changes' sizes, in the principal value whose axis lies nearest to that of HSE06's largest.", "DD-PBE0": {"overlap_of_the_atoms'_spins": 0.98, "shells_with_the_same_sign_of_a": "4 of 4", "same_strongest_shell": true, "mean_change_in_the_largest_principal_value_percent": 8}, "r²SCAN": {"overlap_of_the_atoms'_spins": 0.97, "shells_with_the_same_sign_of_a": "3 of 4", "same_strongest_shell": true, "mean_change_in_the_largest_principal_value_percent": 27}, "PBEsol": {"overlap_of_the_atoms'_spins": 0.92, "shells_with_the_same_sign_of_a": "4 of 4", "same_strongest_shell": true, "mean_change_in_the_largest_principal_value_percent": 16}}, "host_crystal": {"space_group": "I4_1/amd", "primitive_cell_Å": ["-3.7775 0.0000 0.0000", "0.0000 -3.7775 0.0000", "1.8888 1.8888 4.7904"], "supercell_matrix": [[2, -1, 2], [1, -2, -2], [4, 1, 1]], "nearest_image_Å": 12.8}, "run_times": ["a rough start in PBEsol or PBEsol+U, an HSE06 relaxation, and the couplings in HSE06 and then in the three other methods, in VASP (162 atoms): 9,922 s on 16 vCPUs (AMD EPYC)."]}